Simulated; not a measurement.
{"formula": "Hg2TlBr", "space_group": "Cmcm", "property": "optical response and colour of a metal", "method": {"name": "r²SCAN+rVV10", "program": "dft", "known_error": "In our tests on 21 metals, its reflectance near 633 nm missed the measured one by 4 percentage points in the median, but by 19 to 28 in copper, TiN and AuAl₂, and in an earlier test by 38 in VN."}, "notes": ["The spectrum is that of independent particles, without local fields or spin–orbit coupling. The free electrons' damping isn't calculated, but taken as 0.1 eV. The transitions between bands are smeared by 0.1 eV, and their lifetimes, which would smooth peaks and dips, are left out.", "A reflectance is a flat surface's at normal incidence, and the colour is that of its mirror reflection in daylight. They and ε are means over polarisations. The film is free-standing and has that mean ε, and the sunlight is AM1.5G. The sphere is far smaller than the wavelength, and a value for a range is a mean over photon energy.", "The lowest plasmon is taken as the first energy at which ε₁ rises through zero with an ε₂ under 2, or under 5 if that zero is sharp. The strongest peak of energy loss can lie far higher."], "caution": "The crystal's structure or ground state is in some doubt; see the notes after the results.", "values": {"unscreened_plasma_energy_of_free_electrons_eV": 2.03, "least_unscreened_plasma_energy_over_polarisations_eV": 0.91, "polarisation_of_plasmon_and_onset": "along a", "lowest_plasmon_eV": 0.7, "interband_onset_eV": null, "width_of_clear_window_above_plasmon_eV": 0.92, "reflectance_percent": {"450 nm": 55, "550 nm": 47, "633 nm": 39, "650 nm": 38}, "permittivity_at_633_nm": {"ε1": 18, "ε2": 4.4}, "interband_ε2": {"0.5 eV": 0.52, "0.75 eV": 0.43, "1 eV": 0.22, "1.25 eV": 0.11, "1.5 eV": 1.3, "2 eV": 5.2, "3 eV": 13, "5 eV": 6.2}, "colour_CIELAB": {"L*": 74, "a*": -4, "b*": -7, "C*": 8}, "sunlight_absorbed_by_an_opaque_piece_percent": 63, "daylight_through_a_10_nm_film_percent": 27, "width_of_hyperbolic_range_eV": 0.21, "absorption_of_a_small_sphere_in_water_um2_per_um3": {"400 to 700 nm": 9.1, "700 to 1350 nm": 0.59}, "mean_interband_ε2_from_800_to_2500_nm": 0.43}, "structure": {"cell": {"a": 4.523, "b": 22.843, "c": 4.605}, "sites": [["Hg", "4c", 0, 0.0552, 0.25], ["Hg", "4c", 0, 0.444, 0.25], ["Tl", "4c", 0, 0.672, 0.25], ["Br", "4c", 0, 0.8083, 0.25]], "relaxed_in": "r²SCAN+rVV10", "starting_structure": "a calculated one from the Alexandria database"}, "ground_state": {"method": "r²SCAN+rVV10", "program": "dft", "energy_above_hull_meV_per_atom": 43, "magnetic_order": "none"}, "notes_on_the_results": {"notes": ["The free electrons' plasma energy is 2.03 eV (2.4 along a, 0.9 along b and 2.4 along c). The plasmon is given for light polarised along a, where the crystal conducts best. With the transitions between bands, the lowest plasmon lies at 0.70 eV, where that polarisation's ε₁ rises through zero and ε₂, with the free electrons' part, is 2.2. With such a loss a zero counts only if its width is under a fifth of its energy, and this one's width is 0.13 eV, which depends on the assumed damping. By axis, the lowest plasmons are: 0.70 eV along a, none under 8 eV (a zero at 0.33 eV is too damped) along b and 0.67 eV along c.", "Up to 8 eV, the mean ε₂ of the transitions between bands has a local peak of 19 at 2.5 eV. For light polarised along a, the ε₂ of the transitions between bands is already over 1 at 0.3 eV, the lowest energy that is looked at, so no onset is given. But it falls under 1 higher up. Counting only energies below 5 eV, it stays there longest from 0.32 eV, and that stretch ends at 1.62 eV. It stays under 1 from the plasmon up to 1.62 eV, which is a clear window of 0.92 eV.", "At 633 nm, by axis, ε is 22 + 6.5i along a, 13 + 0.08i along b and 20 + 6.6i along c. Depending on the polarisation, it reflects 43% along a, 33% along b and 42% along c, a contrast of 10 points.", "Between 0.5 and 5 eV, a small sphere of it in water absorbs with its most prominent peak at 0.61 eV, where its cross-section for each volume is 14 μm² per μm³ and ε is −2.6 + 2.8i for the polarisation that absorbs most. By 5 eV that cross-section has risen further, to 82. The sphere's plasmon needs ε₁ near −3.5 and a small ε₂.", "From 0.41 eV to 0.62 eV the crystal is hyperbolic: ε₁ is negative for one polarisation and positive for another, and in both larger in size than ε₂. The loss matters least at 0.46 eV, where ε is −15 + 6.3i along a, 4.2 + 1.7i along b and −14 + 5.9i along c. Its lower end is set by the positive ε₁, and just beyond it ε is 2.4 + 2.9i along b. Its upper end is set by the negative ε₁, and just beyond it ε is −2.7 + 2.9i along a.", "The remaining notes are on the crystal's structure and ground state.", "The crystal's strongest bonds, judged by their lengths, formed layers before its relaxation, and now form a three-dimensional network."]}, "run_times": {"this_property": ["r²SCAN+rVV10 single point with independent-particle optics (8 atoms, 240 k-points, 127 bands, k·p interpolation between the k-points): 3.2 min on 4 vCPUs (Intel Xeon)."]}}